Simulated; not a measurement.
{"formula": "FePd3", "space_group": "Pm-3m", "property": "relaxed structure and ground state", "method": {"name": "B3LYP", "program": "dft", "in_general": "The crystal is relaxed with density functional theory in a plane-wave PAW code, using B3LYP, a hybrid functional that was fitted to molecules, with a fifth of exact exchange, with spin. DFT starts from a learned potential's guess (PET-MAD or PET-OMat) where that lies near the starting structure, and from the starting structure too where the guess goes far. A few collinear magnetic orders are tried wherever a moment survives, and the relaxation keeps the starting symmetry unless such an order lowers it. All this is at 0 K, for perfectly ordered crystals, without zero-point energy, spin–orbit coupling, a Hubbard U or long-range dispersion forces. Here r²SCAN relaxes each crystal first and searches its magnetic orders. B3LYP then relaxes it again on a coarser k-mesh, and its energy is corrected to the usual mesh by the change that r²SCAN shows between the two. In HSE06, where we tested it, that leaves an error of about 2 meV per atom in an insulator, and up to 20 in a metal. Where both functionals give a crystal no moments and a gap of over 0.15 eV, and r²SCAN shows that the coarser mesh displaces its structure, that is corrected in the same way.", "caveats": ["In a magnetic alloy or element, B3LYP has several states of the d orbitals, and one of lower symmetry may lie below this one. In our tests in HSE06 one did in four of eight such metals, by 0.04 to 0.21 eV per atom. Opposed spins can themselves lower the symmetry and reach such a state, so the difference between the two orders may be off by as much."]}, "notes": ["In a magnetic alloy or element, B3LYP has several states of the d orbitals, and one of lower symmetry may lie below this one. In our tests in HSE06 one did in four of eight such metals, by 0.04 to 0.21 eV per atom. Opposed spins can themselves lower the symmetry and reach such a state, so the difference between the two orders may be off by as much.", "B3LYP began from r²SCAN's result, and ran on a coarser k-mesh. Its energy is corrected to the usual mesh by the change that r²SCAN shows between the two, which in a metal leaves it uncertain by 5 to 20 meV per atom."], "structure": {"cell": {"a": 3.934}, "sites": [["Fe", "1a", 0, 0, 0], ["Pd", "3c", 0, 0.5, 0.5]], "relaxed_in": "B3LYP", "starting_structure": "a calculated one from the Materials Project", "before_relaxation": {"space_group": "Pm-3m", "cell": {"a": 3.865}, "sites": [["Fe", "1a", 0, 0, 0], ["Pd", "3c", 0, 0.5, 0.5]]}}, "values": {"volume_Å3_per_atom": 15.22, "density_g_per_cm3": 10.23, "formation_energy_eV_per_atom": -0.264, "band_gap_eV": 0.0, "magnetic_order": "ferromagnetic", "net_spin_moment_μB_per_formula_unit": 4.57, "largest_atomic_spin_moment_μB": 3.74}, "notes_on_the_results": {"notes": ["Relaxed FePd₃: space group Pm-3m, 4 atoms in the primitive cell, 15.22 Å³ per atom, 10.23 g/cm³", "Neighbours: Fe has 12 Pd at 2.78 Å [cuboctahedron]. Pd has 4 Fe at 2.78 Å and 8 Pd at 2.78 Å [cuboctahedron]. The shortest Fe–Fe distance is 3.93 Å.", "Formation energy: −0.264 eV per atom, from ferromagnetic bcc Fe (space group Im-3m) and fcc Pd (space group Fm-3m, ferromagnetic in the lowest state that our search found in B3LYP, unlike the real metal).", "Magnetism: ferromagnetic, with a net moment of 4.57 μB per formula unit (μ₀M = 0.876 T). The moments within atomic spheres, whose radii are about 0.4 of each atom's shortest bond and so grow with it, are Fe 3.74, Pd 0.35 μB. r²SCAN searched the magnetic orders from seven collinear starts, and its best with opposed spins was then relaxed in B3LYP too. In B3LYP that lies 125 meV per Fe above parallel spins, give or take 80 on these k-meshes. In r²SCAN itself, the best order with opposed spins lies 87 meV per Fe above parallel spins.", "r²SCAN had relaxed the crystal to 14.38 Å³ per atom.", "Band gap (B3LYP): none, so it is a metal."]}, "run_times": {"this_calculation": ["r²SCAN single point, 15 runs: from 3 s (4 atoms, 256 k-points, spin-polarised) to 41 s (16 atoms, 256 k-points, spin-polarised, light settings) on 4 vCPUs, summing to 2.8 min.", "r²SCAN relaxation, 3 runs (spin-polarised, 5 steps): from 14 s (4 atoms, 686 k-points) to 55 s (4 atoms, 3,456 k-points) on 4 vCPUs, summing to 97 s.", "r²SCAN single point (4 atoms, 9×9×9 k-mesh, spin-polarised, light settings): 8 s on 4 vCPUs (Intel Xeon 6975P-C).", "B3LYP single point, 4 runs (spin-polarised): from 60 s (4 atoms, 432 k-points) to 5.5 min (8 atoms, 216 k-points) on 16 vCPUs (AMD EPYC), summing to 12 min.", "B3LYP relaxation, 2 runs (spin-polarised): 5.8 min (4 atoms, 432 k-points, 7 steps) and 20 min (8 atoms, 216 k-points, 6 steps) on 16 vCPUs (Intel Xeon).", "Together these used 10 vCPU-hours."]}}